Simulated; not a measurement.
{"formula": "CuMn2(PO4)3", "space_group": "P-1", "property": "refractive index and optical absorption", "method": {"name": "r²SCAN+U by independent particles, moved to HSE06's gap, without excitons, local fields, phonons or spin–orbit coupling", "program": "dft", "known_error": "We have no test on magnets, and in our tests on 54 other crystals with direct gaps over 1.2 eV, it missed the refractive index measured below the gap by 3% on average."}, "notes": ["HSE06 can hold up moments and open a false gap in a compound that is really a metal, as many with one d electron or a mixed valence are.", "The onsets share the error of HSE06's gap. In our tests on 44 magnetic insulators of 3d metals, HSE06 missed the measured gap, mostly an edge of absorption, by 0.7 eV on average, and was usually too wide.", "Coordinates of k are in the reciprocal axes of the conventional cell.", "The remaining notes are on the crystal's structure and ground state.", "r²SCAN binds monovalent Cu in oxides too weakly against divalent Cu and the metal, by about 0.1 eV for each Cu atom in our test against measurement. So it makes Cu₂O unstable against CuO and Cu, though the real one is stable.", "r²SCAN+U can choose the wrong magnetic order, or give one to a crystal that really has none."], "caution": "Some of these results are doubtful; see the notes after them.", "structure": {"cell": {"a": 8.079, "b": 8.349, "c": 8.337, "alpha": 60.44, "beta": 87.27, "gamma": 61.28}, "sites": [["Cu", "1a", 0, 0, 0], ["Cu", "1f", 0.5, 0, 0.5], ["Mn", "2i", 0.0603, 0.2952, 0.3524], ["Mn", "2i", 0.4304, 0.7166, 0.1385], ["P", "2i", 0.2427, 0.1985, 0.0469], ["P", "2i", 0.2754, 0.4662, 0.4762], ["P", "2i", 0.2601, 0.7701, 0.7624], ["O", "2i", 0.073, 0.3944, 0.8837], ["O", "2i", 0.0944, 0.6327, 0.4916], ["O", "2i", 0.0552, 0.8366, 0.689], ["O", "2i", 0.223, -0.0012, 0.094], ["O", "2i", 0.2371, 0.8308, 0.9179], ["O", "2i", 0.2936, 0.5903, 0.2722], ["O", "2i", 0.2531, 0.1974, 0.2318], ["O", "2i", 0.2625, 0.2814, 0.4889], ["O", "2i", 0.3345, 0.8908, 0.6063], ["O", "2i", 0.4445, 0.1518, 0.0146], ["O", "2i", 0.4547, 0.3491, 0.6336], ["O", "2i", 0.392, 0.5234, 0.8649]], "relaxed_in": "r²SCAN+U (U = 1.7 eV on Mn)", "starting_structure": "a calculated one from the Materials Project"}, "values": {"refractive_index_at_long_wavelengths": 1.94, "electronic_permittivity": 3.76, "refractive_index_at_589_nm": 2.04, "refractive_index_at_589_nm_by_polarisation": {"at 51° from c": 1.97, "at 17° from b": 2.05, "at 29° from a": 2.1}, "birefringence_at_long_wavelengths": 0.104, "birefringence_at_589_nm": 0.132, "abbe_number": null, "onset_of_direct_absorption_at_1_per_μm_eV": 2.41, "onset_above_band_gap_eV": 0.09, "onset_of_direct_absorption_at_10_per_μm_eV": 3.31, "direct_absorption_at_589_nm_per_μm": 0, "efficiency_of_an_ideal_solar_cell_0.5_μm_thick_by_direct_absorption_percent": 10.8}, "ground_state": {"method": "r²SCAN+U", "program": "dft", "energy_above_hull_meV_per_atom": 50, "magnetic_order": "ferrimagnetic", "kind_of_order_is_decided_in_this_method": false}, "notes_on_the_results": {"notes": ["Every transition is moved up by 1.86 eV, which makes the least direct gap 2.38 eV, as in HSE06. The band gap in HSE06 is 2.32 eV, and without phonons nothing is absorbed between the two.", "The transition across r²SCAN+U's least direct gap, at the zone-boundary point k = (0.5, 0, −0.5), is forbidden or nearly so: its Kane energy 2|p|²/m is under 0.01 eV. No transition at that point up to 3.0 eV higher has a mean Kane energy of 1 eV.", "Some polarisation reaches 1 per μm at 2.39 eV, and at 3.06 eV all of them do, a spread of 0.66 eV. The first polarisation lies at 41° from a and the last at 62° from c, 67° apart. In between, the strongest absorption falls back to 1.5 per μm, at 2.48 eV.", "Up to 9 eV, the mean ε₂, smoothed by 0.1 eV, has peaks of 2.6 at 4.6 eV and 2.8 at 5.6 eV.", "The mean index rises by 0.1052 from 656 to 486 nm, for an Abbe number of 9.9, which doesn't count, since the crystal absorbs at or near those wavelengths.", "Sunlight (AM1.5G) offers 8.6 mA/cm² above the band gap of 2.32 eV, of which a film 500 nm thick on a mirror, with no reflection at its front, absorbs 5.8 by direct transitions. With only the radiative loss of a perfect absorber with that gap, a film's efficiency would be 10.8%. That is as uncertain as the absorption near the edge.", "The shift exceeds the gap that it corrects, so the strength of the absorption near the edge is uncertain. Where that absorption is strong, the index is uncertain too, even at long wavelengths. In a magnet one shift for all transitions is crude, and those within an ion's own shell, which colour many such crystals, are missing.", "The remaining notes are on the crystal's structure and ground state.", "The crystal's relaxation moved far from the starting structure.", "The magnetic order is undecided, since the lowest states are too close to rank with confidence.", "The gap depends on the order: in r²SCAN+U and on the same k-points, another state, with opposed spins and no net moment, has a gap that is 0.06 eV wider.", "The crystal has moments on Cu, which has no U, and in our tests on such compounds the gap in r²SCAN+U was typically a third of HSE06's."]}, "run_times": {"this_property": ["HSE06 single point with band energies (36 atoms, 3×3×3 k-mesh, bands at 9 k-points, spin-polarised): 99 s on 16 vCPUs (AMD EPYC).", "r²SCAN+U single point with independent-particle optics (36 atoms, 160 k-points, 258 bands, k·p interpolation between the k-points, spin-polarised): 7.1 min on 16 vCPUs (Intel Xeon).", "r²SCAN+U single point with independent-particle optics (36 atoms, 160 k-points, 1 k-point for the optics, 65 empty bands, spin-polarised): 8.4 min on 16 vCPUs (Intel Xeon).", "Together these used 4.6 vCPU-hours."]}}